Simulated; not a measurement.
{"formula": "Hf2Zr2C3", "space_group": "C2/m", "property": "Bader charges", "method": {"name": "r²SCAN, with Bader's analysis of the density", "program": "our DFT code", "known_error": "In our tests on over 100 crystals, our DFT code's and VASP's mean charges of an element differed by 0.01 e in the median, and by about 0.3 e at most, in perchlorates, where our DFT code's match a calculation with all the electrons."}, "notes": ["Sites are numbered by element in the order of the structure's list, and are given only where an element's atoms differ by 0.05 e or more.", "A Bader charge is not an oxidation state: in a salt it's usually smaller, and in an alloy it also counts how the atoms share the space.", "Our own script averages the atoms' charges, and gives any maximum of the density on a bond between two like atoms of a non-metal or metalloid to those atoms.", "Electrons between the atoms, as in an electride, count as an atom's unless the density has a maximum there.", "The values leave out spin–orbit coupling."], "structure": {"cell": {"a": 10.911, "b": 3.314, "c": 5.735, "beta": 99.52}, "sites": [["Hf", "4i", 0.3741, 0, 0.1098], ["Zr", "4i", 0.1329, 0, 0.3683], ["C", "2a", 0, 0, 0], ["C", "4i", 0.2508, 0, 0.7507]], "relaxed_in": "r²SCAN", "starting_structure": "a calculated one from the Alexandria database"}, "values": {"mean_charges_e": {"Hf": 1.73, "Zr": 1.54, "C": -2.19}, "charges_of_unlike_sites_e": {"C1": -2.23, "C2": -2.16}, "mean_basin_volumes_Å3": {"Hf": 13.8, "Zr": 15.3, "C": 14.7}}, "ground_state": {"method": "r²SCAN", "program": "our DFT code", "energy_above_hull_meV_per_atom": 20, "magnetic_order": "none"}, "run_times": {"this_property": ["Our DFT code, r²SCAN single point with Bader charges (7 atoms, 960 k-points): 12 s on 16 vCPUs (AMD EPYC)."]}}